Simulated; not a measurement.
{"formula": "Ca4Mn2O7", "space_group": "Cmce", "property": "dielectric response", "method": {"name": "r²SCAN+U (U = 1.7 eV on Mn) finite displacements for the vibrations and the Born charges, by forces and Berry phases, and HSE06 perturbation theory for the electronic permittivity, at 0 K, in its magnetic order", "program": "dft", "known_error": "In our tests of this method on magnetic insulators in which HSE06 gave a value, most of them with a U, the electronic permittivity was typically 5% from the measured one (12 crystals, whose mean errors reached 10%), and the static one typically 7% (15, many measured at room temperature, whose mean errors reached 21%)."}, "notes": ["Perturbation theory here doesn't take r²SCAN with spin, so the electronic permittivity is HSE06's, on the same structure.", "The indices and the reflectance, at normal incidence, hold well below the gap and above the vibrations, and the polarisability is by Clausius and Mossotti's relation. A single permittivity is a mean over directions, and the single index and the reflectance follow from the mean electronic permittivity. The principal indices are listed lowest first, and the birefringence is their spread.", "Tensors have x along a and y in the plane of a and b, and a Born tensor is that of the atom at its site's listed position, with a row for each direction of the field. An element's sites are numbered in the structure's order.", "The listed frequencies are harmonic, at Γ and transverse, with each degenerate set given once. Stability away from Γ wasn't calculated.", "The remaining notes are on the crystal's structure and ground state.", "In our tests on oxides, the gap in r²SCAN with a U missed measured ones by 0.5 eV on average, and was about as often too wide as too narrow.", "r²SCAN+U can choose the wrong magnetic order, or give one to a crystal that really has none."], "structure": {"cell": {"a": 12.224, "b": 5.266, "c": 10.055}, "sites": [["Ca", "16g", 0.1516, 0.2128, 0.1246], ["Mn", "8f", 0, 0.2297, 0.376], ["O", "4a", 0, 0, 0], ["O", "8f", 0, 0.0853, 0.6998], ["O", "16g", 0.1604, 0.2297, 0.3809]], "relaxed_in": "r²SCAN+U (U = 1.7 eV on Mn)", "starting_structure": "a calculated one from the Materials Project"}, "values": {"static_permittivity": 15.9, "electronic_permittivity": 4.06, "ionic_permittivity": 11.9, "refractive_index": 2.02, "principal_refractive_indices": [1.989, 2.011, 2.047], "birefringence": 0.058, "reflectance_below_the_gap": 0.113, "electronic_polarisability_Å3_per_formula_unit": 19.5, "static_permittivity_tensor": [[11.6, 0, 0], [0, 20.1, 0], [0, 0, 16.1]], "electronic_permittivity_tensor": [[4.19, 0, 0], [0, 4.05, 0], [0, 0, 3.96]], "born_charges_e": [{"site": "Ca", "mean": 2.45, "tensor": [[2.69, -0.02, -0.1], [-0.14, 2.3, 0.24], [-0.06, 0.06, 2.35]]}, {"site": "Mn", "mean": 3.06, "tensor": [[3.2, 0, 0], [0, 3.27, 0.5], [0, 1.0, 2.71]]}, {"site": "O1", "mean": -2.31, "tensor": [[-1.47, 0, 0], [0, -2.92, 1.03], [0, 1.33, -2.53]]}, {"site": "O2", "mean": -2.29, "tensor": [[-1.54, 0, 0], [0, -2.91, -0.83], [0, -0.87, -2.43]]}, {"site": "O3", "mean": -2.25, "tensor": [[-3.15, 0.01, 0.02], [0.01, -1.74, 0.08], [-0.01, -0.02, -1.86]]}], "infrared_active_frequencies_cm-1": [97, 115, 143, 146, 174, 183, 190, 197, 227, 230, 250, 273, 274, 318, 323, 325, 335, 360, 372, 398, 413, 430, 444, 477, 511, 517, 655, 678, 745, 751], "permittivity_that_each_adds": [0.26, 0.01, 3.2, 0.34, 0.06, 0.09, 0.8, 2.48, 0.03, 0.2, 0.02, 0.14, 0.0, 0.24, 0.26, 0.76, 0.08, 0.24, 0.0, 0.21, 0.69, 0.08, 0.85, 0.0, 0.28, 0.0, 0.25, 0.2, 0.1, 0.0], "other_optical_frequencies_cm-1": [118, 121, 121, 123, 128, 134, 142, 161, 162, 167, 170, 184, 195, 201, 210, 236, 237, 246, 254, 262, 290, 292, 293, 308, 311, 319, 325, 327, 327, 331, 370, 409, 420, 423, 445, 448, 451, 458, 501, 506, 520, 527, 564, 660, 760], "highest_polar_longitudinal_frequency_cm-1": 812}, "ground_state": {"method": "r²SCAN+U", "program": "dft", "energy_above_hull_meV_per_atom": 28, "magnetic_order": "antiferromagnetic"}, "notes_on_the_results": {"notes": ["Of the 11.9 that the ions add to the mean permittivity, 3.20 comes from the vibration at 143 cm⁻¹ (kinetic energy 68% Ca and 24% O) and 2.48 from that at 197 cm⁻¹ (56% Ca, 24% O and 20% Mn). The lowest vibration that adds 0.1 or more is at 97 cm⁻¹ (71% Ca, 17% O and 12% Mn), and adds 0.26. The polar vibrations' mean frequency, weighted by what each adds and taken over inverse squares, is 191 cm⁻¹.", "The lowest optical vibration's kinetic energy is 71% Ca, 17% O and 12% Mn, and the highest one's 88% O and 11% Mn.", "The structure's symmetry forbids piezoelectricity.", "For comparison, the crystal was relaxed again and calculated wholly in PBEsol, with a U of 3.9 eV on Mn. Its volume there is 1.0% smaller. That gives a mean electronic permittivity of 4.76 and a static one of 17.7, with the lowest vibration at 90 cm⁻¹. That relaxation, and any run in PBEsol with phonons or Berry phases, count in this record's times, but not in its values."]}, "run_times": {"this_property": ["r²SCAN+U finite-difference Γ-point phonons with their ground state (26 atoms, 75 k-points, spin-polarised): 43 min on 16 vCPUs (AMD EPYC).", "r²SCAN+U single point with Berry-phase polarisation, 23 runs (26 atoms, 108 k-points, spin-polarised): 2.4 to 5.2 min each on 16 vCPUs (AMD EPYC), summing to 83 min.", "HSE06 single point (26 atoms, 16 k-points, spin-polarised): 4.3 min on 16 vCPUs (AMD EPYC).", "HSE06 DFPT permittivity and Born charges with their ground state (26 atoms, 16 k-points, spin-polarised): 20 min on 32 vCPUs (AMD EPYC).", "PBEsol+U single point, 2 runs (26 atoms, 45 k-points, spin-polarised): 35 to 65 s each on 4 vCPUs (AMD EPYC).", "PBEsol+U single point (26 atoms, 144 k-points, spin-polarised): 36 s on 16 vCPUs (AMD EPYC).", "PBEsol+U search for the lowest filling of the orbitals (26 atoms, 12 k-points, spin-polarised, light settings): 29 s on 4 vCPUs (AMD EPYC).", "PBEsol+U relaxation (26 atoms, 45 k-points, spin-polarised, 6 steps): 28 s on 16 vCPUs (AMD EPYC).", "PBEsol+U single point with band energies, 3 runs (26 atoms, 144 k-points, spin-polarised): from 35 s (bands at 10 k-points) to 55 s (bands at 63 k-points) on 16 vCPUs (AMD EPYC), summing to 2.2 min.", "PBEsol+U DFPT Γ-point phonons, permittivity and Born charges with their ground state (26 atoms, 75 k-points, 144-point k-mesh for the field's response in a reduced basis, spin-polarised): 58 min on 16 vCPUs (AMD EPYC).", "Together these used 62 vCPU-hours."]}}